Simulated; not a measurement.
{"formula": "Ra3Fe2O6", "space_group": "I4/mmm", "property": "band gap", "method": {"name": "HSE06, without phonons or spin–orbit coupling, but for the values that name the coupling", "program": "dft", "known_error": "In our tests on 44 magnetic insulators of 3d metals, HSE06 missed the measured gap, mostly an edge of absorption, by 0.7 eV on average, and was usually too wide."}, "notes": ["Whether the gap is direct is judged in the zone of the magnetic cell, which is twice as large as the crystal's primitive cell and folds its bands.", "Excitations within a partly filled d shell can absorb light far below this gap.", "That is with the moments along c, and is only an estimate, since a magnet's band edges may be other states in the two methods.", "The remaining notes are on the crystal's structure and ground state.", "Nearly all the compounds of Ra from which the hull is built are copies of like elements' compounds, so a missing competing phase is likelier than usual.", "r²SCAN+U can choose the wrong magnetic order, or give one to a crystal that really has none."], "values": {"band_gap_eV": 2.95, "gap_type": "indirect", "least_direct_gap_eV": 3.06, "band_gap_with_spin_orbit_eV": 2.95, "sizes_of_the_largest_moments_within_atomic_spheres_μB": {"Fe": 3.77, "O": 0.22}}, "structure": {"cell": {"a": 4.061, "c": 22.281}, "sites": [["Ra", "2a", 0, 0, 0], ["Ra", "4e", 0, 0, 0.1809], ["Fe", "4e", 0, 0, 0.3962], ["O", "4e", 0, 0, 0.3116], ["O", "8g", 0, 0.5, 0.0881]], "relaxed_in": "r²SCAN+U (U = 2.5 eV on Fe)", "starting_structure": "a guess, made by putting other elements into another crystal's structure, with its cell estimated from like compounds, by learned potentials and a fit to DFT's volumes"}, "ground_state": {"method": "r²SCAN+U", "program": "dft", "energy_above_hull_meV_per_atom": 0, "band_gap_eV": 2.03, "band_gap_with_spin_orbit_eV": 2.04, "magnetic_order": "antiferromagnetic"}, "notes_on_the_results": {"notes": ["Spin–orbit coupling doesn't change the gap in r²SCAN+U on this structure, and so is taken not to change HSE06's."]}, "run_times": {"this_property": ["HSE06 single point with band energies (22 atoms, 15 k-points, bands at 3 k-points, spin-polarised): 39 s on 32 vCPUs (Intel Xeon)."]}}